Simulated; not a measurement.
{"series": "Cu on In's site in In2O3, at each charge, as a scatterer of heat", "what_changes": "the charge", "about": "These values are gathered from the members' own records, and the series may have further members that aren't given here. A pair of members is compared in the methods that have both. The methods disagree on it if two put it in opposite orders, each by more than any stated margin, and it's otherwise too close to tell if one is within that margin. Signs are counted likewise. A percentage is null where the mean size is within the margin. Agreement between methods doesn't show that they're right.", "quantities": [{"quantity": "the thermal resistivity that 1e20 defects per cm³ add at 300 K, in m K/kW", "methods_and_checks": ["Each value is from VASP's force constants in that method, our T-matrix for one defect, and phono3py's Boltzmann equation, with our own sum over the three lowest branches. HSE06 and PBEsol take part of their force constants from r²SCAN, so the three aren't independent. Scattering by free carriers is left out, and for dopants that give them the measured added resistivity is typically four times r²SCAN's. For other impurities r²SCAN's is typically off by a factor of 1.6, either way. Both missed our pass mark of 1.5. Defects nearly always lower the conductivity, so the tally of signs says little here."], "members": [{"member": "a charge of +2", "note": "It's at 8a (0, 0, 0).", "r²SCAN": 8.65, "HSE06": 7.91, "PBEsol": 9.07}, {"member": "a charge of 0", "note": "It's at 8a (0, 0, 0).", "r²SCAN": 3.53, "HSE06": 3.14, "PBEsol": 3.77}], "agreement": {"all methods": {"on_each_member's_sign": {"agree": 2, "disagree": 0}, "on_each_pair's_order": {"agree": 1, "disagree": 0}}, "HSE06 against r²SCAN": {"on_each_member's_sign": {"agree": 2, "disagree": 0}, "on_each_pair's_order": {"agree": 1, "disagree": 0}, "mean_difference": -0.565, "mean_absolute_difference_as_percent_of_the_mean_size": 9.3, "mean_absolute_difference_in_changes_between_members_as_percent_of_their_mean_size": 6.8}, "PBEsol against r²SCAN": {"on_each_member's_sign": {"agree": 2, "disagree": 0}, "on_each_pair's_order": {"agree": 1, "disagree": 0}, "mean_difference": 0.33, "mean_absolute_difference_as_percent_of_the_mean_size": 5.4, "mean_absolute_difference_in_changes_between_members_as_percent_of_their_mean_size": 3.5}}}, {"quantity": "the fall in the conductivity, as a mean over directions, at 300 K with 1e20 defects per cm³, in per cent", "methods_and_checks": ["Each value is from VASP's force constants in that method, our T-matrix for one defect, and phono3py's Boltzmann equation, with our own sum over the three lowest branches. HSE06 and PBEsol take part of their force constants from r²SCAN, so the three aren't independent. Scattering by free carriers is left out, and for dopants that give them the measured added resistivity is typically four times r²SCAN's. For other impurities r²SCAN's is typically off by a factor of 1.6, either way. Both missed our pass mark of 1.5. Defects nearly always lower the conductivity, so the tally of signs says little here."], "members": [{"member": "a charge of +2", "note": "It's at 8a (0, 0, 0).", "r²SCAN": 10.0, "HSE06": 8.9, "PBEsol": 10.0}, {"member": "a charge of 0", "note": "It's at 8a (0, 0, 0).", "r²SCAN": 4.3, "HSE06": 3.7, "PBEsol": 4.4}], "agreement": {"margin": 1.0, "all methods": {"on_each_member's_sign": {"agree": 2, "disagree": 0}, "on_each_pair's_order": {"agree": 1, "disagree": 0}}, "HSE06 against r²SCAN": {"on_each_member's_sign": {"agree": 2, "disagree": 0}, "on_each_pair's_order": {"agree": 1, "disagree": 0}, "mean_difference": -0.85, "mean_absolute_difference_as_percent_of_the_mean_size": 11.9, "mean_absolute_difference_in_changes_between_members_as_percent_of_their_mean_size": 8.8}, "PBEsol against r²SCAN": {"on_each_member's_sign": {"agree": 2, "disagree": 0}, "on_each_pair's_order": {"agree": 1, "disagree": 0}, "mean_difference": 0.05, "mean_absolute_difference_as_percent_of_the_mean_size": 0.7, "mean_absolute_difference_in_changes_between_members_as_percent_of_their_mean_size": 1.8}}}, {"quantity": "the guest's mean stiffness against being moved alone, as a change in per cent from that of the atom that it replaces", "methods_and_checks": ["Each value is from VASP's force constants in that method, our T-matrix for one defect, and phono3py's Boltzmann equation, with our own sum over the three lowest branches. HSE06 and PBEsol take part of their force constants from r²SCAN, so the three aren't independent. Scattering by free carriers is left out, and for dopants that give them the measured added resistivity is typically four times r²SCAN's. For other impurities r²SCAN's is typically off by a factor of 1.6, either way. Both missed our pass mark of 1.5."], "members": [{"member": "a charge of +2", "note": "It's at 8a (0, 0, 0).", "r²SCAN": 32.0, "HSE06": 52.0, "PBEsol": 30.0}, {"member": "a charge of 0", "note": "It's at 8a (0, 0, 0).", "r²SCAN": -21.0, "HSE06": -16.0, "PBEsol": -22.0}], "agreement": {"margin": 2.0, "all methods": {"on_each_member's_sign": {"agree": 2, "disagree": 0}, "on_each_pair's_order": {"agree": 1, "disagree": 0}}, "HSE06 against r²SCAN": {"on_each_member's_sign": {"agree": 2, "disagree": 0}, "on_each_pair's_order": {"agree": 1, "disagree": 0}, "mean_difference": 12.5, "mean_absolute_difference_as_percent_of_the_mean_size": 47.2, "mean_absolute_difference_in_changes_between_members_as_percent_of_their_mean_size": 28.3}, "PBEsol against r²SCAN": {"on_each_member's_sign": {"agree": 2, "disagree": 0}, "on_each_pair's_order": {"agree": 1, "disagree": 0}, "mean_difference": -1.5, "mean_absolute_difference_as_percent_of_the_mean_size": 5.7, "mean_absolute_difference_in_changes_between_members_as_percent_of_their_mean_size": 1.9}}}]}